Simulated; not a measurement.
{"formula": "K6Fe2O5", "space_group": "Cm", "property": "band gap and magnetic moments under pressure", "method": {"name": "r²SCAN+U (U = 2.5 eV on Fe), from cells of slightly less and more volume with the shape and atoms relaxed, at 0 K", "program": "dft", "known_error": "In our tests of r²SCAN on nine mostly stiff crystals without moments, the gap's dE/d ln V was on average 1.0 eV from the measured one and its dE/dP 7 meV per GPa, though a soft crystal's error per GPa can be many times that, and those tests say nothing of a magnet's slopes."}, "notes": ["The remaining notes are on the crystal's structure and ground state.", "In our tests on oxides, the gap in r²SCAN with a U missed measured ones by 0.5 eV on average, and was about as often too wide as too narrow.", "r²SCAN+U can choose the wrong magnetic order, or give one to a crystal that really has none."], "caution": "The crystal's structure or ground state is in some doubt; see the notes after the results.", "values": {"gap_slope_with_pressure_meV_per_GPa": 75.5, "gap_slope_with_log_volume_eV": -2.61, "least_direct_gap_slope_with_log_volume_eV": -2.61, "log_moment_slope_with_log_volume": 0.06, "hydrostatic_bulk_modulus_GPa": 34.6}, "structure": {"cell": {"a": 6.878, "b": 11.4, "c": 6.635, "beta": 92.78}, "sites": [["K", "2a", 0, 0, 0], ["K", "2a", 0.2858, 0, 0.6591], ["K", "4b", 0.1375, 0.2903, 0.8235], ["K", "4b", 0.1408, 0.2587, 0.3307], ["Fe", "2a", 0.43, 0, 0.1606], ["Fe", "2a", 0.8309, 0, 0.5238], ["O", "2a", 0.5731, 0, 0.4115], ["O", "4b", 0.3378, 0.1401, 0.0484], ["O", "4b", 0.4466, 0.3593, 0.6016]], "relaxed_in": "r²SCAN+U (U = 2.5 eV on Fe)", "starting_structure": "a calculated one from the Materials Project"}, "ground_state": {"method": "r²SCAN+U", "program": "dft", "energy_above_hull_meV_per_atom": 5, "band_gap_eV": 2.24, "magnetic_order": "antiferromagnetic"}, "notes_on_the_results": {"notes": ["With 2% less and more volume (steps of 0.02 in ln V), and the shape and atoms relaxed, in the same magnetic order, the pressure changes by +0.72 and −0.66 GPa, which is a bulk modulus of 34.6 GPa. Each 1% of volume changes a by 0.20%, b by 0.37% and c by 0.43%, and the angles too.", "The r²SCAN+U gap changes by +53 meV when squeezed and by −52 meV when stretched, so dE/d ln V is −2.61 eV and dE/dP is 75.5 meV per GPa.", "The gap stays direct, so the least direct gap has nearly the same slope.", "The integral of the spin density's size, which is 0.64 μB per atom, changes by −0.13% when squeezed and by +0.12% when stretched, so d ln m/d ln V is 0.06.", "The remaining notes are on the crystal's structure and ground state.", "The lowest calculated mixture of competing phases rests on the fitted energy of Fe, with which that metal's compounds are usually off by 0.1 eV for each of its atoms, and seldom by over 0.3. Alloys and other metal-rich compounds of Fe are left out in r²SCAN+U, and one of them might lower the mixture."]}, "run_times": {"this_property": ["r²SCAN+U relaxation in a fixed cell, 9 runs (26 atoms, 72 k-points, spin-polarised): from 37 s (2 steps) to 2.7 min (4 steps) on 16 vCPUs, summing to 11 min.", "r²SCAN+U single point with band energies, 3 runs (26 atoms, 72 k-points, spin-polarised): from 36 s (bands at 28 k-points) to 55 s (bands at 39 k-points) on 16 vCPUs (AMD EPYC), summing to 2.2 min.", "Together these used 3.6 vCPU-hours."]}}